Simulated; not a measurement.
{"formula": "Ba2MgAg2", "space_group": "C2/m", "property": "optical response and colour of a metal", "method": {"name": "r²SCAN", "program": "dft", "known_error": "In our tests on 21 metals, its reflectance near 633 nm missed the measured one by 4 percentage points in the median, but by 19 to 28 in copper, TiN and AuAl₂, and in an earlier test by 38 in VN."}, "notes": ["The spectrum is that of independent particles, without local fields or spin–orbit coupling. The free electrons' damping isn't calculated, but taken as 0.1 eV. The transitions between bands are smeared by 0.1 eV, and their lifetimes, which would smooth peaks and dips, are left out.", "A reflectance is a flat surface's at normal incidence, and the colour is that of its mirror reflection in daylight. They and ε are means over polarisations. The film is free-standing and has that mean ε, and the sunlight is AM1.5G. The sphere is far smaller than the wavelength, and a value for a range is a mean over photon energy.", "r²SCAN puts the filled d bands of Ag too high, so any transitions from them begin too low, in a true metal by some tenths of an eV.", "The lowest plasmon is taken as the first energy at which ε₁ rises through zero with an ε₂ under 2, or under 5 if that zero is sharp. The strongest peak of energy loss can lie far higher."], "structure": {"cell": {"a": 13.477, "b": 4.731, "c": 12.116, "beta": 119.74}, "sites": [["Ba", "4i", 0.0037, 0, 0.1736], ["Ba", "4i", 0.1849, 0, 0.6181], ["Mg", "4i", 0.2707, 0, 0.1131], ["Ag", "4i", 0.3706, 0, 0.9433], ["Ag", "4i", 0.5011, 0, 0.6196]], "relaxed_in": "r²SCAN", "starting_structure": "a calculated one from the Alexandria database"}, "values": {"unscreened_plasma_energy_of_free_electrons_eV": 2.7, "least_unscreened_plasma_energy_over_polarisations_eV": 2.42, "polarisation_of_plasmon_and_onset": "in the direction in which the crystal conducts best", "lowest_plasmon_eV": 7.86, "interband_onset_eV": null, "reflectance_percent": {"450 nm": 53, "550 nm": 61, "633 nm": 66, "650 nm": 67}, "permittivity_at_633_nm": {"ε1": -8.9, "ε2": 9.6}, "interband_ε2": {"0.5 eV": 64, "0.75 eV": 45, "1 eV": 35, "1.25 eV": 24, "1.5 eV": 18, "2 eV": 9.1, "3 eV": 4.4, "5 eV": 3.0}, "plasmonic_quality_−ε1/ε2_at_633_nm": 0.92, "colour_CIELAB": {"L*": 82, "a*": 3, "b*": 7, "C*": 8}, "sunlight_absorbed_by_an_opaque_piece_percent": 35, "daylight_through_a_10_nm_film_percent": 46, "width_of_hyperbolic_range_eV": 0.0, "absorption_of_a_small_sphere_in_water_um2_per_um3": {"400 to 700 nm": 40, "700 to 1350 nm": 5.8}, "mean_interband_ε2_from_800_to_2500_nm": 35}, "ground_state": {"method": "r²SCAN", "program": "dft", "energy_above_hull_meV_per_atom": 18, "magnetic_order": "none"}, "notes_on_the_results": {"notes": ["The free electrons' plasma energy is 2.70 eV (3.0 along b, 2.7 at 12° from a and 2.4 at 42° from c). The plasmon is given for light polarised in the direction in which the crystal conducts best. That polarisation's ε₁ first rises through zero at 4.61 eV, but with an ε₂ of 2.9 that is too damped to count as a plasmon. With such a loss a zero counts only if its width is under a fifth of its energy, and this one's width is more than that energy. The lowest zero that is sharp, or has little loss, is the plasmon at 7.86 eV.", "Up to 8 eV, the mean ε₂ of the transitions between bands has a local peak of 3.0 at 5.2 eV. For light polarised in the direction in which the crystal conducts best, the ε₂ of the transitions between bands is already over 1 at 0.3 eV, the lowest energy that is looked at, so no onset is given. A clear window, in which it stays under 1 just above the plasmon, is looked for only where the plasmon lies under 5 eV.", "At 633 nm, depending on the polarisation, the reflectance runs from 65 to 67%, a contrast of 2 points.", "Between 0.5 and 5 eV, a small sphere of it in water absorbs with its most prominent peak at 3.92 eV, where its cross-section for each volume is 103 μm² per μm³ and ε is −2.5 + 3.0i for the polarisation that absorbs most. The sphere's plasmon needs ε₁ near −3.5 and a small ε₂.", "From 4.61 eV to 5.19 eV, ε₁ is negative for one polarisation and positive for another, and that is the widest of several such stretches. But to count as hyperbolic it has to be larger in size than ε₂ in both, and no such range is 0.05 eV wide. Within that stretch it comes nearest at 4.96 eV, where ε is −0.21 + 2.9i along a and 0.20 + 2.8i perpendicular to the ab plane."]}, "run_times": {"this_property": ["r²SCAN single point with independent-particle optics (10 atoms, 200 k-points, 100-point k-mesh for the optics, 180 bands, k·p interpolation between the k-points): 54 s on 16 vCPUs (AMD EPYC)."]}}